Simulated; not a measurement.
{"formula": "K6Co2O5", "space_group": "P4_2/mnm", "property": "surface energy and band edges", "of": {"face": "(1 0 0)", "termination": "Co (out of CoO2), with 2 O (out of CoO2) at 0.54 Å and K at 0.74 Å beneath it as cut"}, "method": {"name": "r²SCAN+U (U = 2.3 eV on Co) on a slab", "program": "dft"}, "notes": ["The cut isn't flat, but goes round some atoms.", "The cut breaks 12.8 K–O (2.70 to 2.97 Å) and 2.6 Co–O (1.92 Å) bonds per nm², for the two new faces together.", "In the slab, the orbitals that have a U started from the crystal's own filling. The free atoms were slightly shaken. The outer ions' other fillings weren't searched, and one may lie lower.", "The slab is bare and stoichiometric. A learned potential (PET-OMat) chose its cut and starting positions, from which r²SCAN+U relaxed it.", "The remaining notes are on the crystal's structure and ground state.", "In our tests on oxides, the gap in r²SCAN with a U missed measured ones by 0.5 eV on average, and was about as often too wide as too narrow.", "r²SCAN+U can choose the wrong magnetic order, or give one to a crystal that really has none."], "caution": "Some of these results are doubtful; see the notes after them.", "structure": {"cell": {"a": 6.545, "c": 11.919}, "sites": [["K", "4d", 0, 0.5, 0.25], ["K", "4e", 0, 0, 0.2182], ["K", "4f", 0.3204, 0.3204, 0], ["Co", "4g", 0.2076, 0.7924, 0], ["O", "2a", 0, 0, 0], ["O", "8j", 0.2094, 0.2094, 0.3617]], "relaxed_in": "r²SCAN+U (U = 2.3 eV on Co)", "starting_structure": "a measured one from the Crystallography Open Database", "slab": {"atoms": 52, "thickness_A": 13.1, "surface_cell": {"a": 6.55, "b": 11.92, "gamma": 90.0}}}, "values": {"surface_energy_J_per_m2": null, "ionisation_energy_eV": null, "electron_affinity_eV": null}, "ground_state": {"method": "r²SCAN+U", "program": "dft", "energy_above_hull_meV_per_atom": 0, "magnetic_order": "antiferromagnetic"}, "notes_on_the_results": {"notes": ["Those differ slightly, which adds to the error of any difference between the runs, and can by itself fail a check.", "The slab, or the cell that it's set against, may not have kept the crystal's state of spins and orbitals. More than 3.5 Å below the face, neighbouring atoms move 0.5 Å against each other as the slab relaxes, so it may no longer be a piece of this crystal. So its figures are unreliable, and none is given as a value."], "on_the_method": {"known_error": "None applies, since it gives no value."}}, "run_times": {"this_property": ["The learned potential PET-OMat, first guess at the structure, which DFT may not use (26 atoms): 12 s on 4 vCPUs (Intel Xeon).", "The learned potential PET-OMat, screening and relaxations of candidate slabs, 4 runs: from 2.4 min (at most 96 atoms, 1 face) to 6.4 min (at most 200 atoms, 5 faces) on 16 vCPUs, summing to 19 min.", "r²SCAN+U single point, 18 runs (spin-polarised): from 29 s (26 atoms, 32 k-points) to 23 min (130 atoms, 9 k-points, cell with vacuum) on 16 vCPUs, summing to 90 min.", "r²SCAN+U relaxation in a fixed cell, 12 runs (spin-polarised): from 2.0 min (26 atoms, 32 k-points, 7 steps) to 28 min (130 atoms, 6 k-points, cell with vacuum, 7 steps) on 16 vCPUs, summing to 2.6 h.", "r²SCAN+U single point with band energies, 3 runs (130 atoms, bands at 14 k-points, spin-polarised, cell with vacuum): from 16 min (6 k-points) to 24 min (12 k-points) on 16 vCPUs (Intel Xeon), summing to 60 min.", "r²SCAN+U single point with band energies (26 atoms, 18 k-points, bands at 1 k-point, spin-polarised): 50 s on 4 vCPUs (Intel Xeon).", "HSE06 single point with band energies (26 atoms, 18 k-points, bands at 1 k-point, spin-polarised): 2.0 min on 16 vCPUs (Intel Xeon).", "HSE06 single point, with its SCF unconverged, 3 runs (78 atoms, 4 k-points, spin-polarised, cell with vacuum): 26 to 38 min each on 32 vCPUs (Intel Xeon), summing to 1.7 h.", "HSE06 single point, 2 runs (78 atoms, 4 k-points, spin-polarised, cell with vacuum): 6.0 to 6.8 h each on 32 vCPUs (Intel Xeon).", "r²SCAN+U single point, with its SCF unconverged (130 atoms, 9 k-points, spin-polarised, cell with vacuum): 3.2 h on 32 vCPUs (Intel Xeon).", "r²SCAN+U single point, 2 runs (130 atoms, spin-polarised, cell with vacuum): 40 min (6 k-points) and 8.2 h (9 k-points) on 32 vCPUs.", "r²SCAN+U single point, out of memory (130 atoms, 36 k-points, spin-polarised, cell with vacuum): 1.9 min on 32 vCPUs (Intel Xeon).", "HSE06 single point, unfinished (78 atoms, 4 k-points, spin-polarised, cell with vacuum): 5.0 h on 32 vCPUs (Intel Xeon).", "Together these used 1100 vCPU-hours.", "These runs were for 5 cuts of its faces together."]}}